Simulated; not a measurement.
{"formula": "GdAgOSe", "space_group": "P4bm", "property": "Mössbauer parameters", "of": {"nucleus": "155Gd"}, "method": {"name": "r²SCAN", "program": "dft", "known_error": "In our tests its isomer shifts missed 17 measured ones by 0.02 mm/s on average, of a range of 0.7."}, "notes": ["The parameters are for atoms at rest. Velocities are for the γ ray of 86.5 keV. The coupling is eQVzz, for the ground level's tabulated quadrupole moment Q of +1270 mb (Stone, IAEA, INDC(NDS)-0833, 2021). A site's number counts its element's sites in the structure's order.", "The isomer shift is against a source in SmPd₃, from the density at the nucleus by a straight line that is fitted to the measured shifts of 17 sites. Thirteen of those sites are in closely related silicides, and none is in an oxide. In our tests on three metals, Vzz was 0.4 to 1.6 times the measured one.", "Spin–orbit coupling is left out, which can move the gradients at and beside Gd. In our tests it moved some heavy elements' by next to nothing, and Bi's in Bi₂Se₃ by over half.", "The gradients are those of the magnetic state, whose order, uneven filling of the orbitals or slight distortion can give a site a gradient or an asymmetry that the structure's symmetry forbids.", "The remaining notes are on the crystal's structure and ground state.", "The gap in r²SCAN is typically 20 to 30% too narrow, by our tests.", "r²SCAN can choose the wrong magnetic order, or give one to a crystal that really has none."], "values": {"sites": {"Gd1": {"isomer_shift_mm_per_s": 0.54, "quadrupole_coupling_mm_per_s": 6.52, "Vzz_1e21_V_per_m2": 14.8, "asymmetry": 0, "Vzz_axis": "along c"}, "Gd2": {"isomer_shift_mm_per_s": 0.52, "quadrupole_coupling_mm_per_s": 7.33, "Vzz_1e21_V_per_m2": 16.7, "asymmetry": 0.04, "Vzz_axis": "along c"}}, "mean_isomer_shift_mm_per_s": 0.53}, "structure": {"cell": {"a": 5.6, "c": 9.557}, "sites": [["Ag", "4c", 0.1892, 0.6892, 0], ["Gd", "2a", 0, 0, 0.3898], ["Gd", "2b", 0.5, 0, 0.6276], ["O", "4c", 0.2495, 0.7495, 0.5109], ["Se", "2a", 0, 0, 0.8045], ["Se", "2b", 0.5, 0, 0.2241]], "relaxed_in": "r²SCAN", "starting_structure": "a calculated one from the Open Quantum Materials Database"}, "ground_state": {"method": "r²SCAN", "program": "dft", "energy_above_hull_meV_per_atom": 1, "magnetic_order": "ferrimagnetic"}, "notes_on_the_results": {"notes": ["No hyperfine field is given, since in our tests at Eu and Gd its contact part was 3 to 8 times the whole measured field.", "The remaining notes are on the crystal's structure and ground state.", "The crystal's relaxation began in space group Pba2 with 16 atoms in the primitive cell, and ended within 0.03 Å of the higher symmetry of space group P4bm.", "Its opposed Gd moments are equal, as in an antiferromagnet, and it counts as ferrimagnetic only because no symmetry relates their sites."]}, "run_times": {"this_property": ["r²SCAN single point with electric field gradients (16 atoms, 128 k-points, spin-polarised): 3.8 min on 4 vCPUs (Intel Xeon)."]}}